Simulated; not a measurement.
{"formula": "Mg4P6N12S", "space_group": "I-43m", "property": "point defect", "of": {"defect": "F on S's site"}, "method": {"name": "DD-RSH-CAM supercell at one k-point, with the atoms held where r²SCAN left them after a search in PBEsol, and corrected for its size", "program": "VASP 6.6.1, with our DFT code for the band gap and the permittivities, and pydefect 0.10.1 for the correction", "known_error": "Seventeen donors' levels were 0.19 eV from measured ones on average, but the six deeper than 0.1 eV were 0.4 off and the worst 1.7."}, "notes": ["Each charge's spin was chosen at a k-point that splits degenerate levels, and in PBEsol unless another came close there, so a higher one may be the true one. Only the nearest neighbours are listed, so longer bonds may be left out.", "The remaining notes are on the crystal's structure and ground state.", "The gap in r²SCAN is typically 20 to 30% too narrow, by our tests."], "caution": "Some of these results are doubtful; see the notes after them.", "structure": {"cell": {"a": 8.285}, "sites": [["Mg", "8c", 0.1713, 0.1713, 0.1713], ["P", "12d", 0.25, 0.5, 0], ["N", "24g", 0.1428, 0.1428, 0.4173], ["S", "2a", 0, 0, 0]], "relaxed_in": "r²SCAN", "starting_structure": "a measured one from the Crystallography Open Database"}, "values": {"host_band_gap_eV": 7.56, "stable_charges": [1, 0, -1, -2, -3], "transition_levels": [{"charges": "+1/0", "above_valence_band_eV": 4.68, "below_conduction_band_eV": 2.88}, {"charges": "0/-1", "above_valence_band_eV": 5.21, "below_conduction_band_eV": 2.35}, {"charges": "-1/-2", "above_valence_band_eV": 7.11, "below_conduction_band_eV": 0.45}, {"charges": "-2/-3", "above_valence_band_eV": 7.48, "below_conduction_band_eV": 0.08}]}, "ground_state": {"method": "r²SCAN", "program": "our DFT code", "energy_above_hull_meV_per_atom": 0, "magnetic_order": "none"}, "notes_on_the_results": {"notes": ["Charges from +1 to −3 were calculated, in a supercell of 92 atoms whose images lie 11.7 Å apart. There, at one mean-value k-point, away from Γ, VASP relaxed 21 defect structures with PBEsol, and then, with r²SCAN, the best at each charge that the defect held. A relaxation stops, often at its first step in the second functional, once it is predicted to gain under 4 meV more in the first or 8 meV in the second, and that gain is counted. One that runs out of steps may have up to 50 meV left. The size correction (after Kumagai and Oba) uses a static permittivity of 7.4.", "VASP then ran DD-RSH-CAM on five of the defect's structures and on the perfect cell, with the atoms held. Those are the states that were stable in r²SCAN or might become so, and the hybrid hasn't tested any other charge. The valence-band top is the perfect cell's highest level, moved by r²SCAN's step from its k-point to the true top, and the gap of 7.6 eV is DD-RSH-CAM's by our DFT code. DD-RSH-CAM's share of exact exchange falls from 100% at short range to 27% at long range, which is the inverse of the crystal's electronic permittivity, and is half way between at 0.4 Å.", "As the Fermi level rises through the gap, the defect's charge goes from +1 to 0, then −1, then −2, then −3. (+1/0) lies 4.68 eV above the valence-band top and 2.88 eV below the conduction-band bottom. (0/−1) lies 5.21 eV above the valence-band top and 2.35 eV below the conduction-band bottom. (−1/−2) lies 7.11 eV above the valence-band top and 0.45 eV below the conduction-band bottom. (−2/−3) lies 7.48 eV above the valence-band top and 0.08 eV below the conduction-band bottom.", "Counting from the valence-band top, the study from r²SCAN's energies, in HSE06's gap of 6.4 eV, has (+1/0) at 3.66 eV; (0/−1) at 4.29 eV; (−1/−2) at 6.17 eV. That puts (+1/0) 2.69 eV, (0/−1) 2.07 eV and (−1/−2) 0.19 eV below HSE06's conduction-band bottom.", "At a charge of +1, it has 3 Mg at 2.31 Å, where S had 4 Mg at 2.46 Å (of which 1 Mg is now 3.23 Å away), and lies 0.4 Å off the site. At a charge of 0, with one unpaired electron and 43% of the atoms' spin on one Mg and one F, it has 3 Mg at 2.17 Å, where S had 4 Mg at 2.46 Å (of which 1 Mg is now 3.42 Å away), and lies 0.9 Å off the site. At a charge of −1, it has 3 Mg at 2.12 Å, where S had 4 Mg at 2.46 Å (of which 1 Mg is now 3.61 Å away), and lies 1.4 Å off the site. At a charge of −2, with one unpaired electron and 42% of the atoms' spin on two Mg, it has 3 Mg at 2.11 Å, where S had 4 Mg at 2.46 Å (of which 1 Mg is now 3.64 Å away), and lies 1.6 Å off the site. At a charge of −3, with two unpaired electrons and 49% of the atoms' spin on three Mg, it has 3 Mg at 2.12 Å, where S had 4 Mg at 2.46 Å (of which 1 Mg is now 3.57 Å away), and lies 1.7 Å off the site.", "That near the conduction-band bottom, and at so high a charge, (−2/−3) may not lie in the gap at all, given the error of the correction for the cell's size."]}, "run_times": {"this_property": ["Our DFT code, r²SCAN DFPT permittivity and Born charges with their ground state (23 atoms, 32 k-points, further k-points of its own for the field's response): 8 s on 16 vCPUs (AMD EPYC).", "Our DFT code, RPA@r²SCAN dielectric matrix at one q-point with its ground state (23 atoms, 2 k-points, 1,186 empty bands, 150 eV screening cutoff): 33 s on 16 vCPUs (AMD EPYC).", "Our DFT code, DD-RSH-CAM single point (23 atoms, 3×3×3 k-mesh): 33 s on 16 vCPUs (AMD EPYC).", "Our DFT code, DD-RSH-CAM's screened stand-in single point with band energies (23 atoms, 3×3×3 k-mesh, bands at 2 k-points): 46 s on 16 vCPUs (AMD EPYC).", "Our DFT code, r²SCAN single point (23 atoms, 32 k-points): 11 s on 4 vCPUs (AMD EPYC).", "Our DFT code, HSE06 single point with band energies (23 atoms, 3×3×3 k-mesh, bands at 2 k-points): 33 s on 16 vCPUs (AMD EPYC).", "Our DFT code, r²SCAN single point with band energies (23 atoms, 4×4×4 k-mesh, bands at 4 k-points): 13 s on 4 vCPUs (AMD EPYC).", "Our DFT code, r²SCAN DFPT Γ-point phonons, permittivity and Born charges with their ground state (23 atoms, 32 k-points, further k-points of its own for the field's response): 92 s on 16 vCPUs (Intel Xeon).", "pydefect, finite-size charge corrections, 25 runs: 2 to 3 s each on 4 vCPUs, summing to 58 s.", "Its runs, timed or not, include those on the perfect crystal, and the semilocal search for the defect's structures."]}}